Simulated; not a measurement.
{"material": "Pb(001) on Pb-ended PbTiO₃(100) (tetragonal perovskite structure)", "family": "metal films on oxides and halides", "design": {"metal": "Pb(001)", "substrate": "PbTiO3(100):Pb"}, "interface": "Pb(001) on Pb-ended PbTiO₃(100) (tetragonal perovskite structure)", "metal_structure": "fcc", "model": "A clean film on a clean face, at 0 K. It is strained to a common cell with at least six of its atoms to a layer, and never to a smaller one or a multiple of that, even where the two lattices match, so it usually meets the face at many different sites. The work of adhesion is the work to part them, or twice the metal's surface energy if that is less. The contact angle follows from it by the Young–Dupré equation.", "method": "r²SCAN+rVV10 with PAW, in the DFT code. The learned potential PET-MAD searched for the face's reconstruction and the film's placing, and DFT relaxed the lowest that it found, with the ceramic's lower half held and the film's outer layers rigid. There is no dipole correction. Each material's crystal, the ceramic's surface energy and the metal's were calculated once beforehand, and aren't among this design's timed runs. The crystals are from the DFT code, and a surface energy whose method isn't given above is from the DFT code.", "check_against_measurements": {"summary": "The work of adhesion was compared with published wetting, mostly read at second hand (Harding 1970, Ogino 1973, Li 1992, Gladkikh 2015, and others). Nearly all is of liquid drops, whose works were divided by 0.78, the median ratio of the liquids' measured tensions to the calculated surface energies. On 46 pairs, changes were 0.73 J/m² off, against 0.84 for predicting none, but changes of substrate alone were no better than predicting none, and Fe, Co and Ni on silica came out about 1 J/m² too low. So the least change is supported only for a change of metal. A single contact angle, fitted to all pairs, does better, at 0.60. Pairs that reacted in the laboratory were left out, though some are allowed here, such as Ti on MgO. The angle was not scored, and the height and the barrier are unchecked. Three pairs that were found later, on Y₂O₃ and BaTiO₃, were missed by 0.4 to 0.6 J/m², and leave those figures nearly as they are. Only 16 of the listed crystals were compared, so the rest are unchecked, as are films of Sb, Bi and compounds.", "properties": {"work of adhesion": {"bar": "missed, with an error in a change of 0.73 J/m² where at most 0.45 was allowed, and 73% of signs right where 80% were needed", "least_change_taken_as_resolved": "0.8 J/m²"}}, "failed": {"a work of adhesion's change between two substrates": "an error in a change of 0.68 J/m², against a bar of 0.45 and 0.60 for predicting no change"}}, "warnings": ["This face's ending names its highest atoms, or an ionic crystal's highest cation, which needn't make up its whole outer plane.", "There is no Hubbard U, and no spin unless the metal is a magnet, so electrons that pass to the oxide's cations are poorly described.", "There is no spin–orbit coupling, which weakens the bonds of metallic bismuth, and lowers the conduction edge of a compound of lead or bismuth."], "work_of_adhesion_J_per_m2": 0.37, "work_to_part_J_per_m2": 0.37, "work_to_part_before_sides_relax_J_per_m2": 0.39, "work_to_part_by_PET_MAD_J_per_m2": 0.15, "given_back_as_sides_relax_J_per_m2": {"film": 0.01, "ceramic": 0.01}, "contact_angle_degrees": 102, "metal_surface_energy_J_per_m2": 0.47, "ceramic_surface_energy_mean_of_both_faces_J_per_m2": 1.07, "first_layer_above_highest_ceramic_atom_angstrom": 3.24, "first_layer_to_nearest_ceramic_atom": {"Pb–Ti": {"least_angstrom": 5.04, "mean_angstrom": 5.34, "film_atoms": 8, "film_atoms_near_the_least": 4, "near_means_within_angstrom": 0.35}, "Pb–O": {"least_angstrom": 3.2, "mean_angstrom": 3.62, "film_atoms": 8, "film_atoms_near_the_least": 3, "near_means_within_angstrom": 0.35}, "Pb–Pb": {"least_angstrom": 3.46, "mean_angstrom": 3.72, "film_atoms": 8, "film_atoms_near_the_least": 4, "near_means_within_angstrom": 0.35}}, "in_the_top_angstrom_of_a_cell_of_the_bare_face": "1 Pb and 1 O", "area_angstrom2": 98.0, "film_principal_strains": [0.0636, -0.0616], "angle_as_laid_between_film_shortest_in_plane_bond_and_face_shortest_repeat_degrees": 28.5, "k_mesh": [3, 2, 1], "electron_barrier_with_HSE06_edges_eV": 1.53, "ceramic_HSE06_gap_on_its_mesh_eV": 2.92, "barrier_range_over_the_middle_atoms_eV": 0.15, "barrier_definition": "The bulk's HSE06 conduction edge, lined up on the electrostatic potential at the slab's middle atoms, less the slab's r²SCAN+rVV10 Fermi level. The range is the span of those atoms' line-ups. That span is between single sites of a thin, relaxed slab, and isn't the mean's error. In 173 test designs the innermost atoms alone moved the mean by at most about 0.25 eV.", "crystals": ["PbTiO₃ is indexed in P4mm, with a = 3.874 Å, c = 4.215 Å, as DFT relaxed it. It started from the Crystallography Open Database's entry 2107521, which PET-MAD relaxed first."], "structure_relaxed_by_PET_MAD": {"cell_angstrom": [[7.749, 0.0, 0.0], [0.0, 12.645, 0.0], [0.0, 0.0, 31.822]], "elements": ["Ti", "Ti", "Ti", "Ti", "Ti", "Ti", "O", "O", "O", "O", "O", "O", "O", "O", "O", "O", "O", "O", "Pb", "Pb", "Pb", "Pb", "Pb", "Pb", "O", "O", "O", "O", "O", "O", "Ti", "Ti", "Ti", "Ti", "Ti", "Ti", "O", "O", "O", "O", "O", "O", "O", "O", "O", "O", "O", "O", "Pb", "Pb", "Pb", "Pb", "Pb", "Pb", "O", "O", "O", "O", "O", "O", "Ti", "Ti", "Ti", "Ti", "Ti", "Ti", "O", "O", "O", "O", "O", "O", "O", "O", "O", "O", "O", "O", "Pb", "Pb", "Pb", "Pb", "Pb", "Pb", "O", "O", "O", "O", "O", "O", "Pb", "Pb", "Pb", "Pb", "Pb", "Pb", "Pb", "Pb", "Pb", "Pb", "Pb", "Pb", "Pb", "Pb", "Pb", "Pb", "Pb", "Pb", "Pb", "Pb", "Pb", "Pb", "Pb", "Pb", "Pb", "Pb", "Pb", "Pb", "Pb", "Pb", "Pb", "Pb"], "positions_angstrom": [[1.937, 1.942, 5.698], [1.937, 6.157, 5.698], [1.937, 10.372, 5.698], [5.811, 1.942, 5.698], [5.811, 6.157, 5.698], [5.811, 10.372, 5.698], [1.937, 3.693, 5.649], [1.937, 7.908, 5.649], [1.937, 12.123, 5.649], [5.811, 3.693, 5.649], [5.811, 7.908, 5.649], [5.811, 12.123, 5.649], [7.748, 1.622, 5.5], [7.748, 5.837, 5.5], [7.748, 10.052, 5.5], [3.874, 1.622, 5.5], [3.874, 5.837, 5.5], [3.874, 10.052, 5.5], [0.0, 12.588, 7.38], [0.0, 4.158, 7.38], [0.0, 8.373, 7.38], [3.874, 12.588, 7.38], [3.874, 4.158, 7.38], [3.874, 8.373, 7.38], [1.937, 1.634, 7.504], [1.937, 5.849, 7.504], [1.937, 10.064, 7.504], [5.811, 1.634, 7.504], [5.811, 5.849, 7.504], [5.811, 10.064, 7.504], [1.937, 1.966, 9.474], [1.937, 6.181, 9.474], [1.937, 10.396, 9.474], [5.812, 1.966, 9.474], [5.812, 6.181, 9.474], [5.812, 10.396, 9.474], [1.937, 3.73, 9.474], [1.937, 7.945, 9.474], [1.937, 12.16, 9.474], [5.812, 3.73, 9.474], [5.812, 7.945, 9.474], [5.812, 12.16, 9.474], [0.0, 1.606, 9.474], [0.0, 5.821, 9.474], [0.0, 10.036, 9.474], [3.874, 1.606, 9.474], [3.874, 5.821, 9.474], [3.874, 10.036, 9.474], [0.002, 0.043, 11.367], [-0.003, 4.259, 11.371], [0.0, 8.472, 11.369], [3.878, 0.043, 11.366], [3.872, 4.258, 11.365], [3.876, 8.472, 11.364], [1.938, 1.608, 11.391], [1.933, 5.824, 11.392], [1.935, 10.035, 11.393], [5.813, 1.608, 11.393], [5.811, 5.822, 11.393], [5.814, 10.035, 11.392], [1.942, 1.985, 13.396], [1.93, 6.2, 13.4], [1.939, 10.414, 13.398], [5.815, 1.983, 13.401], [5.806, 6.201, 13.402], [5.819, 10.412, 13.401], [1.946, 3.754, 13.396], [1.942, 7.971, 13.404], [1.924, 12.184, 13.393], [5.816, 3.75, 13.403], [5.799, 7.971, 13.4], [5.828, 12.181, 13.394], [0.005, 1.59, 13.365], [-0.004, 5.801, 13.368], [0.003, 10.007, 13.368], [3.88, 1.583, 13.356], [3.87, 5.803, 13.358], [3.877, 10.027, 13.361], [7.77, 0.188, 15.238], [7.722, 4.425, 15.275], [7.773, 8.636, 15.28], [3.882, 0.174, 15.24], [3.844, 4.389, 15.23], [3.884, 8.6, 15.223], [1.95, 1.582, 15.242], [1.932, 5.797, 15.242], [1.94, 10.022, 15.247], [5.812, 1.573, 15.25], [5.801, 5.801, 15.244], [5.815, 10.015, 15.251], [5.678, 9.522, 18.674], [2.676, 8.082, 18.748], [7.574, 6.431, 18.708], [6.557, 14.399, 18.64], [3.684, 12.767, 18.83], [8.615, 11.054, 18.669], [4.746, 17.393, 18.765], [9.561, 15.819, 18.668], [8.053, 8.782, 21.104], [5.161, 7.177, 21.051], [2.264, 5.612, 21.012], [9.0, 13.536, 21.047], [6.169, 11.912, 20.993], [3.25, 10.354, 21.101], [7.149, 16.658, 21.069], [4.2, 15.103, 21.123], [5.653, 9.566, 23.845], [2.747, 7.986, 23.845], [7.59, 6.405, 23.845], [6.621, 14.308, 23.845], [3.716, 12.727, 23.845], [8.559, 11.147, 23.845], [4.684, 17.469, 23.845], [9.527, 15.889, 23.845], [8.074, 8.776, 26.322], [5.169, 7.195, 26.322], [2.263, 5.615, 26.322], [9.043, 13.518, 26.322], [6.137, 11.937, 26.322], [3.231, 10.356, 26.322], [7.106, 16.679, 26.322], [4.2, 15.098, 26.322]]}, "structure_relaxed_by_DFT": {"cell_angstrom": [[7.749, 0.0, 0.0], [0.0, 12.645, 0.0], [0.0, 0.0, 31.822]], "elements": ["Ti", "Ti", "Ti", "Ti", "Ti", "Ti", "O", "O", "O", "O", "O", "O", "O", "O", "O", "O", "O", "O", "Pb", "Pb", "Pb", "Pb", "Pb", "Pb", "O", "O", "O", "O", "O", "O", "Ti", "Ti", "Ti", "Ti", "Ti", "Ti", "O", "O", "O", "O", "O", "O", "O", "O", "O", "O", "O", "O", "Pb", "Pb", "Pb", "Pb", "Pb", "Pb", "O", "O", "O", "O", "O", "O", "Ti", "Ti", "Ti", "Ti", "Ti", "Ti", "O", "O", "O", "O", "O", "O", "O", "O", "O", "O", "O", "O", "Pb", "Pb", "Pb", "Pb", "Pb", "Pb", "O", "O", "O", "O", "O", "O", "Pb", "Pb", "Pb", "Pb", "Pb", "Pb", "Pb", "Pb", "Pb", "Pb", "Pb", "Pb", "Pb", "Pb", "Pb", "Pb", "Pb", "Pb", "Pb", "Pb", "Pb", "Pb", "Pb", "Pb", "Pb", "Pb", "Pb", "Pb", "Pb", "Pb", "Pb", "Pb"], "positions_angstrom": [[1.937, 1.942, 5.698], [1.937, 6.157, 5.698], [1.937, 10.372, 5.698], [5.811, 1.942, 5.698], [5.811, 6.157, 5.698], [5.811, 10.372, 5.698], [1.937, 3.693, 5.649], [1.937, 7.908, 5.649], [1.937, 12.123, 5.649], [5.811, 3.693, 5.649], [5.811, 7.908, 5.649], [5.811, 12.123, 5.649], [7.748, 1.622, 5.5], [7.748, 5.837, 5.5], [7.748, 10.052, 5.5], [3.874, 1.622, 5.5], [3.874, 5.837, 5.5], [3.874, 10.052, 5.5], [0.0, 12.588, 7.38], [0.0, 4.158, 7.38], [0.0, 8.373, 7.38], [3.874, 12.588, 7.38], [3.874, 4.158, 7.38], [3.874, 8.373, 7.38], [1.937, 1.634, 7.504], [1.937, 5.849, 7.504], [1.937, 10.064, 7.504], [5.811, 1.634, 7.504], [5.811, 5.849, 7.504], [5.811, 10.064, 7.504], [1.937, 1.966, 9.474], [1.937, 6.181, 9.474], [1.937, 10.396, 9.474], [5.812, 1.966, 9.474], [5.812, 6.181, 9.474], [5.812, 10.396, 9.474], [1.937, 3.73, 9.474], [1.937, 7.945, 9.474], [1.937, 12.16, 9.474], [5.812, 3.73, 9.474], [5.812, 7.945, 9.474], [5.812, 12.16, 9.474], [0.0, 1.606, 9.474], [0.0, 5.821, 9.474], [0.0, 10.036, 9.474], [3.874, 1.606, 9.474], [3.874, 5.821, 9.474], [3.874, 10.036, 9.474], [0.001, 0.029, 11.35], [-0.003, 4.246, 11.352], [0.0, 8.459, 11.35], [3.878, 0.033, 11.346], [3.872, 4.247, 11.347], [3.876, 8.461, 11.347], [1.938, 1.607, 11.381], [1.933, 5.824, 11.38], [1.936, 10.038, 11.382], [5.816, 1.608, 11.382], [5.812, 5.823, 11.38], [5.814, 10.039, 11.383], [1.94, 1.983, 13.374], [1.93, 6.193, 13.377], [1.938, 10.405, 13.377], [5.817, 1.981, 13.378], [5.805, 6.196, 13.376], [5.818, 10.402, 13.38], [1.942, 3.76, 13.369], [1.937, 7.974, 13.378], [1.926, 12.184, 13.376], [5.82, 3.757, 13.373], [5.8, 7.975, 13.37], [5.824, 12.18, 13.377], [0.004, 1.594, 13.33], [-0.006, 5.811, 13.332], [0.001, 10.013, 13.335], [3.88, 1.598, 13.321], [3.869, 5.813, 13.322], [3.875, 10.032, 13.33], [7.776, 0.176, 15.19], [7.718, 4.408, 15.214], [7.775, 8.604, 15.208], [3.887, 0.14, 15.158], [3.84, 4.363, 15.168], [3.884, 8.569, 15.163], [1.949, 1.587, 15.216], [1.932, 5.8, 15.216], [1.939, 10.016, 15.222], [5.817, 1.585, 15.225], [5.799, 5.804, 15.215], [5.814, 10.009, 15.229], [5.664, 9.613, 18.404], [2.702, 8.008, 18.53], [7.571, 6.432, 18.477], [6.484, 14.448, 18.367], [3.674, 12.758, 18.61], [8.656, 11.012, 18.428], [4.737, 17.444, 18.544], [9.543, 15.802, 18.428], [8.039, 8.783, 20.783], [5.142, 7.226, 20.751], [2.27, 5.586, 20.743], [8.972, 13.544, 20.736], [6.167, 11.931, 20.699], [3.254, 10.344, 20.804], [7.152, 16.655, 20.763], [4.179, 15.12, 20.823], [5.647, 9.567, 23.435], [2.741, 7.986, 23.435], [7.584, 6.406, 23.435], [6.616, 14.309, 23.435], [3.71, 12.728, 23.435], [8.553, 11.148, 23.435], [4.678, 17.47, 23.435], [9.521, 15.889, 23.435], [8.068, 8.777, 25.912], [5.163, 7.196, 25.912], [2.257, 5.615, 25.912], [9.037, 13.518, 25.912], [6.131, 11.938, 25.912], [3.226, 10.357, 25.912], [7.1, 16.68, 25.912], [4.194, 15.099, 25.912]]}, "run_times": ["search of a film's placings with PET-MAD (122 atoms): 96 s on 16 vCPUs (AMD EPYC).", "r²SCAN+rVV10 relaxation of a slab, 5 runs (32 to 122 atoms): 41 to 243 s each on 16 vCPUs (AMD EPYC, Intel Xeon).", "r²SCAN+rVV10 relaxation of a joined cell (122 atoms): 282 s on 16 vCPUs (AMD EPYC).", "r²SCAN+rVV10 relaxation of a bare slab, 2 runs (90 atoms): 69 to 108 s each on 16 vCPUs (AMD EPYC).", "r²SCAN+rVV10 relaxation of a bare film in the DFT code, 2 runs (32 atoms): 55 to 57 s each on 16 vCPUs (AMD EPYC).", "r²SCAN+rVV10 single point of a crystal (5 atoms): 5 s on 16 vCPUs (AMD EPYC).", "HSE06 single point of a crystal (5 atoms): 7 s on 16 vCPUs (AMD EPYC).", "r²SCAN+rVV10 single point of a joined cell (122 atoms): 170 s on 16 vCPUs (Intel Xeon)."]}